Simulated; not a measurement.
{"formula": "FeAsTe", "space_group": "P2_1/c", "property": "effective masses", "method": {"name": "r²SCAN without spin–orbit coupling or phonons, as the bare bands' conductivity masses, averaged over each edge's carriers at 300 K", "program": "The DFT code and BoltzTraP2 26.3.1", "known_error": "We have no test on the edges of a gap that may lie between d levels, whose masses depend strongly on the functional."}, "notes": ["A carrier's mass is the harmonic mean over directions.", "The distance to the next band is the least at one k-point, among the states within 0.1 eV of the edge.", "Spin–orbit coupling on its heavy atoms can change the masses markedly.", "Coordinates of k are in the reciprocal axes of the conventional cell."], "caution": "Some of these results are doubtful; see the notes after them.", "structure": {"cell": {"a": 6.201, "b": 6.102, "c": 6.226, "beta": 114.13}, "sites": [["Fe", "4e", 0.2146, 0.0094, 0.2078], ["As", "4e", 0.1431, 0.1478, 0.8376], ["Te", "4e", 0.3464, 0.6284, 0.1342]], "relaxed_in": "r²SCAN", "starting_structure": "a calculated one from the Materials Project"}, "values": {"electron_mass_mₑ": 1.9, "electron_masses_by_direction_mₑ": {"at 5° from c": 1.2, "along b": 2.3, "at 5° from the normal to the bc plane": 2.6}, "electron_density_of_states_mass_mₑ": 3.9, "effective_density_of_conduction_states_at_300_K_per_cm3": 2e+20, "conduction_bottom_at": "zone-boundary point k = (0.5, 0, 0)", "distance_to_the_next_conduction_band_eV": 0.0, "hole_mass_mₑ": 2.6, "hole_masses_by_direction_mₑ": {"along b": 2.0, "at 7° from a": 2.2, "at 7° from the normal to the ab plane": 4.5}, "hole_density_of_states_mass_mₑ": 3.3, "effective_density_of_valence_states_at_300_K_per_cm3": 1.5e+20, "valence_top_at": "zone-boundary point k = (0.5, 0, 0)", "distance_to_the_next_valence_band_eV": 0.0}, "ground_state": {"method": "r²SCAN", "program": "dft", "energy_above_hull_meV_per_atom": 0, "magnetic_order": "none"}, "notes_on_the_results": {"notes": ["HSE06 puts the valence top near k = (0.33, 0, −0.33), so the holes' masses may differ from these.", "The remaining notes are on the crystal's structure and ground state.", "Without spin–orbit coupling, a narrow gap in r²SCAN of a compound of Sb, Te, Hg or Tl can be too wide as well as too narrow."]}, "run_times": {"this_property": ["r²SCAN single point with band energies, 6 runs (12 atoms, 5×5×5 k-mesh): from 10 s (bands at 54 k-points) to 30 s (bands at 320 k-points) on 16 vCPUs (AMD EPYC), summing to 1.9 min.", "BoltzTraP2, band interpolation and Boltzmann transport (12 atoms, 10 bands, 639 irreducible k-points): 39 s on 4 vCPUs (AMD EPYC).", "Together these used 33 vCPU-minutes."]}}